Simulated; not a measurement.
{"formula": "FeNi9Ga2", "space_group": "P4/mmm", "property": "optical response and colour of a metal", "method": {"name": "r²SCAN", "program": "dft", "known_error": "In our tests on 21 metals, its reflectance near 633 nm missed the measured one by 4 percentage points in the median, but by 19 to 28 in copper, TiN and AuAl₂, and in an earlier test by 38 in VN."}, "notes": ["The spectrum is that of independent particles, without local fields or spin–orbit coupling. The free electrons' damping isn't calculated, but taken as 0.1 eV. The transitions between bands are smeared by 0.1 eV, and their lifetimes, which would smooth peaks and dips, are left out.", "A reflectance is a flat surface's at normal incidence, and the colour is that of its mirror reflection in daylight. They and ε are means over polarisations. The film is free-standing and has that mean ε, and the sunlight is AM1.5G. The sphere is far smaller than the wavelength, and a value for a range is a mean over photon energy.", "These are the figures of the magnetic order that is given, and can change much with that order. The plasma energy and colour can be far off if the moments are false.", "The lowest plasmon is taken as the first energy at which ε₁ rises through zero with an ε₂ under 2, or under 5 if that zero is sharp. The strongest peak of energy loss can lie far higher. Over 8 eV ε₁ often grazes zero, so the plasmon can be many eV wide, and another zero could have counted. Its energy hasn't been tested against measurement.", "The remaining notes are on the crystal's structure and ground state.", "r²SCAN can give a metal moments that are too large, or that the real one lacks, and can choose the wrong order."], "values": {"unscreened_plasma_energy_of_free_electrons_eV": 4.18, "least_unscreened_plasma_energy_over_polarisations_eV": 3.88, "polarisation_of_plasmon_and_onset": "across c", "lowest_plasmon_eV": 13.15, "interband_onset_eV": null, "reflectance_percent": {"450 nm": 64, "550 nm": 69, "633 nm": 70, "650 nm": 69}, "permittivity_at_633_nm": {"ε1": -14, "ε2": 29}, "interband_ε2": {"0.5 eV": 44, "0.75 eV": 79, "1 eV": 67, "1.25 eV": 51, "1.5 eV": 40, "2 eV": 27, "3 eV": 11, "5 eV": 6.1}, "plasmonic_quality_−ε1/ε2_at_633_nm": 0.5, "colour_CIELAB": {"L*": 86, "a*": -1, "b*": 4, "C*": 4}, "sunlight_absorbed_by_an_opaque_piece_percent": 31, "daylight_through_a_10_nm_film_percent": 18, "width_of_hyperbolic_range_eV": 0.0, "absorption_of_a_small_sphere_in_water_um2_per_um3": {"400 to 700 nm": 15, "700 to 1350 nm": 3.1}, "mean_interband_ε2_from_800_to_2500_nm": 59}, "structure": {"cell": {"a": 3.534, "c": 10.573}, "sites": [["Fe", "1a", 0, 0, 0], ["Ni", "1c", 0.5, 0.5, 0], ["Ni", "2e", 0, 0.5, 0.5], ["Ni", "2h", 0.5, 0.5, 0.3327], ["Ni", "4i", 0, 0.5, 0.1633], ["Ga", "2g", 0, 0, 0.3329]], "relaxed_in": "r²SCAN", "starting_structure": "a calculated one from the Materials Project"}, "ground_state": {"method": "r²SCAN", "program": "dft", "energy_above_hull_meV_per_atom": 0, "magnetic_order": "ferromagnetic"}, "notes_on_the_results": {"notes": ["The free electrons' plasma energy is 4.18 eV (4.3 across c and 3.9 along c). The plasmon is given for light polarised across c, where the crystal conducts best. That polarisation's ε₁ first rises through zero at 0.52 eV, but with an ε₂ of 53 that is too damped to count as a plasmon. The lowest zero that is sharp, or has little loss, is the plasmon at 13.15 eV.", "Up to 8 eV, the mean ε₂ of the transitions between bands has a local peak of 82 at 0.8 eV. For light polarised across c, the ε₂ of the transitions between bands is already over 1 at 0.3 eV, the lowest energy that is looked at, so no onset is given. A clear window, in which it stays under 1 just above the plasmon, is looked for only where the plasmon lies under 5 eV.", "The absorption of a small sphere of it in water has no strong, clear peak between 0.5 and 5 eV, but rises to 71 μm² per μm³ by 5 eV. The sphere's plasmon needs ε₁ near −3.5 and a small ε₂.", "From 5.55 eV to 5.65 eV, ε₁ is negative for one polarisation and positive for another. But to count as hyperbolic it has to be larger in size than ε₂ in both, and no such range is 0.05 eV wide. Within that stretch it comes nearest at 5.60 eV, where ε is 0.07 + 6.4i across c and −0.15 + 6.5i along c."]}, "run_times": {"this_property": ["r²SCAN single point with independent-particle optics (12 atoms, 726 k-points, 363-point k-mesh for the optics, 202 bands, k·p interpolation between the k-points, spin-polarised): 1.7 min on 16 vCPUs (AMD EPYC)."]}}